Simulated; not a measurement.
{"formula": "LaAgOS", "space_group": "P4bm", "property": "band gap under pressure", "method": {"name": "r²SCAN, from cells of slightly less and more volume with the shape and atoms relaxed, at 0 K", "program": "dft", "known_error": "In our tests of r²SCAN on nine mostly stiff crystals without moments, the gap's dE/d ln V was on average 1.0 eV from the measured one and its dE/dP 7 meV per GPa, though a soft crystal's error per GPa can be many times that."}, "notes": ["The remaining notes are on the crystal's structure and ground state.", "r²SCAN puts Cu's and Ag's filled d levels too high, so such a compound's gap is typically 0.6 to 1.1 eV too narrow, and can close."], "caution": "Some of these results are doubtful; see the notes after them.", "values": {"gap_slope_with_pressure_meV_per_GPa": null, "gap_slope_with_log_volume_eV": null, "least_direct_gap_slope_with_log_volume_eV": null, "hydrostatic_bulk_modulus_GPa": 73.4}, "structure": {"cell": {"a": 5.73, "c": 9.263}, "sites": [["Ag", "4c", 0.1933, 0.6933, 0], ["La", "2a", 0, 0, 0.3728], ["La", "2b", 0.5, 0, 0.6405], ["O", "4c", 0.2496, 0.7496, 0.5097], ["S", "2a", 0, 0, 0.8203], ["S", "2b", 0.5, 0, 0.2116]], "relaxed_in": "r²SCAN", "starting_structure": "a calculated one from the Open Quantum Materials Database"}, "ground_state": {"method": "r²SCAN", "program": "dft", "energy_above_hull_meV_per_atom": 0, "band_gap_eV": 2.11, "magnetic_order": "none"}, "notes_on_the_results": {"notes": ["With 2% less and more volume (steps of 0.02 in ln V), and the shape and atoms relaxed, the pressure changes by +1.52 and −1.42 GPa, which is a bulk modulus of 73.4 GPa. Each 1% of volume changes a by 0.22% and c by 0.55%.", "The r²SCAN gap changes by +16 meV when squeezed and by −33 meV when stretched. Those make no single slope. The squeezed side alone gives a dE/d ln V of −0.82 eV and the stretched side −1.63, and neither counts as a result.", "The least direct gap changes by +16 meV when squeezed and by −33 meV when stretched. Those make no single slope. The squeezed side alone gives a dE/d ln V of −0.82 eV and the stretched side −1.63, and neither counts as a result.", "The remaining notes are on the crystal's structure and ground state.", "The crystal's relaxation began in space group Pba2 with 16 atoms in the primitive cell, and ended within 0.03 Å of the higher symmetry of space group P4bm."]}, "run_times": {"this_property": ["r²SCAN relaxation in a fixed cell, 8 runs (16 atoms, 120 k-points): from 13 s (1 step) to 38 s (5 steps) on 16 vCPUs (AMD EPYC), summing to 3.4 min.", "r²SCAN single point with band energies, 3 runs (16 atoms, 36 k-points): from 11 s (bands at 44 k-points) to 18 s (bands at 74 k-points) on 16 vCPUs (AMD EPYC), summing to 41 s.", "Together these used 65 vCPU-minutes."]}}